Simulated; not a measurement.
{"formula": "ScRuIrAl", "space_group": "F-43m", "property": "Mössbauer parameters", "of": {"nucleus": "99Ru"}, "method": {"name": "r²SCAN", "program": "dft", "known_error": "In our tests its isomer shifts missed 11 measured ones by 0.06 mm/s on average, of a range of 1.9."}, "notes": ["The parameters are for atoms at rest. Velocities are for the γ ray of 89.4 keV.", "The isomer shift is against Ru metal, from the density at the nucleus by a straight line that is fitted to the measured shifts of 11 sites. Four of those are complex ions, which we calculated in salts of our own choice.", "The values leave out spin–orbit coupling."], "structure": {"cell": {"a": 6.194}, "sites": [["Sc", "4a", 0, 0, 0], ["Ru", "4c", 0.25, 0.25, 0.25], ["Ir", "4d", 0.75, 0.75, 0.75], ["Al", "4b", 0.5, 0.5, 0.5]], "relaxed_in": "r²SCAN", "starting_structure": "a calculated one from the Alexandria database"}, "values": {"sites": {"Ru": {"isomer_shift_mm_per_s": -0.42, "quadrupole_coupling_mm_per_s": 0}}}, "ground_state": {"method": "r²SCAN", "program": "dft", "energy_above_hull_meV_per_atom": 51, "magnetic_order": "none"}, "notes_on_the_results": {"notes": ["By Löwdin's projections, Ru's d orbitals hold 7.61 electrons. These counts move charge from anions to cations, so they compare only between sites with like neighbours, and to about 0.03 electron."]}, "run_times": {"this_property": ["r²SCAN single point with electric field gradients, 2 runs (4 atoms): 16 s (19×19×19 k-mesh) and 32 s (26×26×26 k-mesh) on 4 vCPUs (AMD EPYC).", "r²SCAN single point (4 atoms, 15×15×15 k-mesh): 9 s on 4 vCPUs (AMD EPYC).", "Together these used 3.8 vCPU-minutes."]}}